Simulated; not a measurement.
{"formula": "RaSn3S4", "space_group": "Pm", "property": "spin–orbit splittings at the band edges", "method": {"name": "r²SCAN with spin–orbit coupling", "program": "dft", "known_error": "In our tests on 11 semiconductors with no atom heavier than tellurium, r²SCAN's split-off energies were typically 5% under the measured ones (in Carrier and Wei, arXiv:cond-mat/0403409), while its gaps are usually too narrow, and its spin splittings have had only one test against measurement (Sakano et al., arXiv:1205.3005)."}, "notes": ["The bands, and so the gap, were made self-consistent with spin–orbit coupling, with no atom moved.", "Coordinates of k are in the reciprocal axes of the conventional cell.", "The remaining notes are on the crystal's structure and ground state.", "Nearly all the compounds of Ra from which the hull is built are copies of like elements' compounds, so a missing competing phase is likelier than usual."], "caution": "The crystal's structure or ground state is in some doubt; see the notes after the results.", "structure": {"cell": {"a": 4.59, "b": 4.095, "c": 11.635, "beta": 91.67}, "sites": [["Ra", "1a", 0, 0, 0], ["Sn", "1a", 0.196, 0, 0.5128], ["Sn", "1b", 0.5413, 0.5, 0.7136], ["Sn", "1b", 0.7255, 0.5, 0.247], ["S", "1a", 0.371, 0, 0.2548], ["S", "1a", 0.9094, 0, 0.7197], ["S", "1b", 0.4942, 0.5, 0.9308], ["S", "1b", 0.8435, 0.5, 0.4594]], "relaxed_in": "r²SCAN+rVV10", "starting_structure": "a guess, made by putting other elements into another crystal's structure, with its cell estimated from like compounds, by learned potentials and a fit to DFT's volumes"}, "values": {"r²SCAN_gap_without_the_coupling_eV": 1.07, "r²SCAN_gap_with_the_coupling_eV": 1.02, "valence_top_at": "near k = (0.49, 0, −0.15)", "conduction_bottom_at": "near k = (0.47, 0, −0.26)", "valence_spin_splitting_meV": 7, "conduction_spin_splitting_meV": 56}, "ground_state": {"method": "r²SCAN+rVV10", "program": "dft", "energy_above_hull_meV_per_atom": 57, "magnetic_order": "none"}, "notes_on_the_results": {"notes": ["Without the coupling, neither edge is a threefold level that lies clear of the other bands, so no split-off energy is given.", "Spins at the valence edge: the band's two branches lie 6.5 meV apart. The edge lies 0.084 Å⁻¹ from the zone-boundary point k = (0.5, 0, 0), where time reversal makes them meet, and 5.1 meV higher than the band there. Near that point they part by 2αk, with α of 0.21 eV Å roughly along [3 0 −1], 0.16 along [0 1 0], and next to nothing at right angles to both. But the edge lies in a direction in which they part far less, so it has been moved by something else, and no linear coefficient describes it.", "Spins at the conduction edge: the band's two branches lie 56 meV apart. The edge lies 0.132 Å⁻¹ from the zone-boundary point k = (0.5, 0, −0.5), where time reversal makes them meet, and 31 meV lower than the band there. The mean of the two branches is lower at the edge too, and without the coupling the edge already lies 0.11 Å⁻¹ from that point. So it has been moved by something besides the splitting, and no linear coefficient describes it. Close to that point the band's branches part by 2αk, with α of 0.30 eV Å along [1 0 2], 0.16 along [0 1 0], and next to nothing at right angles to both, which doesn't count as the edge's.", "The remaining notes are on the crystal's structure and ground state.", "At its size, the gap in r²SCAN+rVV10 is typically 20 to 40% too narrow, by our tests, and can be under half the real one."]}, "run_times": {"this_property": ["r²SCAN single point, 2 runs (8 atoms): 28 s (50 k-points) and 63 s (192 k-points) on 4 vCPUs (Intel Xeon).", "r²SCAN single point with band energies, 5 runs (8 atoms, 50 k-points): from 31 s (bands at 10 k-points) to 86 s (bands at 109 k-points) on 4 vCPUs (Intel Xeon), summing to 4.3 min.", "r²SCAN+SOC single point with band energies (8 atoms, 50 k-points, with a search for the band edges over many further k-points): 4.9 min on 16 vCPUs (Intel Xeon).", "Together these used 1.7 vCPU-hours."]}}